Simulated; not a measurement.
{"conductor": "NiAl (CsCl type)", "grain_boundary": "asymmetric 52.2° boundary (3 -4 0)/(2 -11 10) (Σ75)", "guest": "O", "series": ["O at the asymmetric 52.2° boundary (3 -4 0)/(2 -11 10) (Σ75) of NiAl (CsCl type)", "3.25 guests per nm² at the asymmetric 52.2° boundary (3 -4 0)/(2 -11 10) (Σ75) of NiAl (CsCl type)"], "method_of_the_energies": "Plane-wave PAW DFT in our DFT code, at 0 K, without vibrations or spin–orbit coupling. The periodic cell has 322 atoms, and two boundaries about 16 Å apart, which an inversion makes alike. r²SCAN relaxed its atoms (to 0.015 eV/Å, on a coarser mesh, and without the program's test for saddles) and its third vector. The energies are single points on a mesh of 18 k-points in the whole zone, in a single layer along the normal, with a Gaussian smearing of 0.15 eV extrapolated to none, and with the search for lower electronic states on. Those in PBEsol and RPBE are on r²SCAN's structures, scaled evenly to each method's own bulk volume. The plane waves fade out smoothly around 540 eV in r²SCAN, 510 eV in PBEsol and 510 eV in RPBE. The segregation energy is the mean cost of moving a guest to the boundary from the perfect crystal, so a negative one favours the boundary. In the perfect crystal the guest is taken as an added atom, and has the lowest of 1 form that r²SCAN relaxed, in holes that a learned potential proposed. That cell is fixed, and has 144 sites and 84 k-points. Any of the host's formula units that are gained or lost count at the bulk's energy. The clean boundary has the same cutoffs and k-points.", "method_of_the_resistance": "Landauer transmission at zero bias between two semi-infinite perfect crystals, from plane-wave PAW DFT in our DFT code, in r²SCAN, PBEsol and LAK (the meta-GGA of Lebeda, Aschebrock and Kümmel), all on one structure. The junction's potential comes from a slab of 476 atoms, with about 15 Å or more of each crystal, k-points that span 38 Å or more, a Gaussian smearing of 0.1 eV and no search for lower electronic states. Each crystal's potential comes from a bulk run of its own. The plane waves fade out smoothly around 540 eV in r²SCAN, 510 eV in PBEsol and 570 eV in LAK. The conductance per area, G, is averaged over the electrons' energies at 300 K, with the atoms at rest, and is summed over 50 inequivalent k-points in r²SCAN, on a fixed mesh of 12×8. With G₁ and G₂ the perfect crystals' ballistic conductances, the specific resistance is 1/G − (1/G₁ + 1/G₂)/2, a formula that takes the arriving electrons' directions to be randomised. 1 fΩ m² is 10⁻¹⁵ Ω m². The junction is one boundary of the periodic cell, cut midway to the next on each side, and not relaxed again. The program's second, refined self-consistent run was left out.", "structure_found_by": "The clean boundary is the lowest that r²SCAN relaxed after a search on learned potentials. Each of its repeats was given 4 guests. 4 independent searches, and one more from their best, made 4,643 trials on the learned PET-MAD-XS, many with annealing, that varied the guests' places and the host's atoms. The learned PET-MAD ranked the best, and another learned potential annealed the lowest again. r²SCAN relaxed 20 candidates, and this is the lowest that ended soundly, as the relaxation's mesh ranked them. No larger repeat was tried, and the search kept the boundary to a layer about 10 Å thick. The host could rebuild, so the added resistance includes any change of the host's own form, and the segregation energy any gain that the clean boundary's search had missed.", "tests": "For three lone O and C atoms at such boundaries in Ru and Cu, finer meshes at the boundary changed the segregation energy by at most 0.025 eV (2.5%). A finer sum over k-points, with 15 Å of each crystal in place of 11, changed the added resistance by at most 3% of itself. Thicker grains weren't tested with a guest. Without one, grains about 1.7 times as thick changed the resistance by 7% in MoSi2, by 4% in Cu and by under 2% in seven other conductors. On 15 ordered grain boundaries in 11 conductors, 25 Å of each crystal in the slab changed the resistance by at most 0.5%. As a second code, SIESTA with TBtrans repeated 21 of our smaller general boundaries and faults in PBEsol, on the same structures and by the same formula. Of those, 9 had guests, and all were drawn at random. Our DFT code's whole resistance differed from SIESTA's by a median 0.9%, and by at most 19%.", "lab_check": "We found no usable measurement of what a known amount of an impurity adds to a boundary's resistance. On elemental metals' clean boundaries this method missed its lab check, as in earlier studies, since real polycrystals resisted up to several times as much. These energies haven't been compared with measurements.", "geometry": {"chosen": "At random, from the boundaries with unlike planes on the two sides that fit a small periodic cell, are turned by over 15° and lie over 10° from a symmetric one, leaving out those near Σ3 to Σ11. It stands for a general boundary, but isn't a draw from a real film's.", "lower grain": {"plane": "(3 -4 0)", "along_x": "[0 0 -1]"}, "upper grain": {"plane": "(2 -11 10)", "along_x": "[-1 -2 -2]"}, "disorientation_deg": 52.2, "that_smallest_equivalent_rotation's_axis_from_the_boundary's_normal_deg": 90, "sigma": 75, "largest_strain_of_either_grain_in_the_plane_percent": 0.0, "r²SCAN_lattice_constants_A": [2.864, 2.864, 2.864]}, "doubts": ["The added resistance includes any change of the host's own form, which wasn't told apart from the guests' effect.", "Some of these results are doubtful; see the notes after them."], "guests_per_nm2": 3.25, "resistance": {"r²SCAN": {"specific_resistance_fOhm_m2": 1.01, "conductance_per_fOhm_m2": 0.5038, "perfect_crystal's_ballistic_conductance_per_fOhm_m2": {"lower grain": 1.03, "upper grain": 1.04}, "percent_of_channels_reflected": {"lower grain": 50.9, "upper grain": 51.3}, "percent_that_must_reflect_for_want_of_a_channel_at_the_same_wavevector_of_this_cell": {"lower grain": 4.0, "upper grain": 4.0}, "change_in_the_resistance_on_every_other_k_point_percent": 1.5}, "PBEsol": {"specific_resistance_fOhm_m2": 0.966, "conductance_per_fOhm_m2": 0.5173, "perfect_crystal's_ballistic_conductance_per_fOhm_m2": {"lower grain": 1.03, "upper grain": 1.04}, "percent_of_channels_reflected": {"lower grain": 49.8, "upper grain": 50.2}, "percent_that_must_reflect_for_want_of_a_channel_at_the_same_wavevector_of_this_cell": {"lower grain": 3.0, "upper grain": 4.0}, "change_in_the_resistance_on_every_other_k_point_percent": 1.5}, "LAK": {"specific_resistance_fOhm_m2": 1.08, "conductance_per_fOhm_m2": 0.4882, "perfect_crystal's_ballistic_conductance_per_fOhm_m2": {"lower grain": 1.02, "upper grain": 1.04}, "percent_of_channels_reflected": {"lower grain": 52.3, "upper grain": 52.8}, "percent_that_must_reflect_for_want_of_a_channel_at_the_same_wavevector_of_this_cell": {"lower grain": 4.0, "upper grain": 5.0}, "change_in_the_resistance_on_every_other_k_point_percent": 1.5}}, "its_range_across_methods_as_percent_of_their_mean": 10.9, "resistivity_that_one_such_boundary_across_a_line_every_10_nm_would_add_uOhm_cm": {"r²SCAN": 10.1, "PBEsol": 9.66, "LAK": 10.8}, "the_clean_boundary": {"r²SCAN_energy_J_m2": 1.31, "specific_resistance_fOhm_m2": {"r²SCAN": 0.723, "PBEsol": 0.689, "LAK": 0.778}}, "added_resistance": {"fOhm_m2": {"r²SCAN": 0.292, "PBEsol": 0.277, "LAK": 0.299}, "as_percent_of_the_clean": {"r²SCAN": 40.4, "PBEsol": 40.3, "LAK": 38.5}, "agreement": "Every method has the resistance rise.", "fOhm_m2_on_every_other_k_point": {"r²SCAN": 0.304, "PBEsol": 0.29, "LAK": 0.309}}, "the_boundary": {"about": "In r²SCAN, against the perfect crystal with as many atoms. An atom is disturbed if its dozen or so nearest neighbours lie, as a root mean square, over 0.25 Å from their places on either side, where one of the wrong element counts as missing. Those counts, the distances and the holes are of the host's atoms alone. A guest's neighbours reach to 1.25 times its shortest bond to another element, allowing for the atoms' sizes.", "guests": [{"height_over_the_boundary's_plane_A": -0.1, "neighbours_A": [["Al", 1.8], ["Al", 1.82], ["Al", 1.82]], "Voronoi_volume_A3": 11.9}, {"height_over_the_boundary's_plane_A": 0.3, "neighbours_A": [["Al", 1.88], ["Al", 1.9], ["Al", 1.91], ["Al", 2.08]], "Voronoi_volume_A3": 11.0}, {"height_over_the_boundary's_plane_A": -0.1, "neighbours_A": [["Al", 1.81], ["Al", 1.81], ["Al", 1.84]], "Voronoi_volume_A3": 12.0}, {"height_over_the_boundary's_plane_A": -0.1, "neighbours_A": [["Al", 1.79], ["Al", 1.79], ["Al", 1.79]], "Voronoi_volume_A3": 11.6}], "the_guest_in_the_bulk": {"sort": "an added atom", "neighbours_A": [["Al", 1.76], ["Al", 1.77], ["Ni", 1.92], ["Ni", 1.93]], "Voronoi_volume_A3": 8.4}, "host's_atoms_gained_by_each_repeat": 2, "with_the_guests": {"repeat's_area_A2": 123.0, "excess_volume_A3_per_A2": 0.64, "disturbed_atoms_per_nm2": 51.2, "thickness_of_their_layer_A": 7.4, "change_in_pairs_within_2.67_A_per_nm2": {"Al–Al": 3.3, "Al–Ni": -42.3, "Ni–Ni": 20.3}, "shortest_distances_A": {"Al–Al": {"here": 2.54, "in_the_bulk": 2.86}, "Al–Ni": {"here": 2.26, "in_the_bulk": 2.48}, "Ni–Ni": {"here": 2.38, "in_the_bulk": 2.86}}, "roomiest_hole's_distance_to_its_atoms_A": {"here": 2.2, "in_the_bulk": 1.6}}, "clean": {"repeat's_area_A2": 123.0, "excess_volume_A3_per_A2": 0.29, "disturbed_atoms_per_nm2": 44.7, "thickness_of_their_layer_A": 6.8, "change_in_pairs_within_2.67_A_per_nm2": {"Al–Al": 7.3, "Al–Ni": -33.3, "Ni–Ni": 17.1}, "shortest_distances_A": {"Al–Al": {"here": 2.61, "in_the_bulk": 2.86}, "Al–Ni": {"here": 2.27, "in_the_bulk": 2.48}, "Ni–Ni": {"here": 2.38, "in_the_bulk": 2.86}}, "roomiest_hole's_distance_to_its_atoms_A": {"here": 2.08, "in_the_bulk": 1.6}}}, "structure": {"repeat_in_the_plane_A": [[8.5913, 0.0, 0.0], [-2.8638, 14.3188, 0.0]], "lower_crystal": {"fills_the_heights_below_A": -0.143, "vectors_A": [[-2.8638, 0.0, 0.0], [0.0, -14.3188, 0.0], [0.0, -4.0093, 0.5728]], "atoms_A": [["Ni", 7.159, -2.005, 0.286], ["Al", 5.728, 0.0, 0.0]]}, "atoms_between_A": [["Al", 5.733, -0.001, -0.009], ["Al", 0.0, 0.0, 0.0], ["Al", 2.858, 0.001, 0.009], ["Ni", 4.285, 12.313, 0.201], ["Ni", 1.428, 12.331, 0.214], ["Ni", -1.414, 12.313, 0.217], ["Al", 0.021, 10.313, 0.386], ["Al", 2.841, 10.32, 0.404], ["Al", 5.736, 10.312, 0.404], ["Ni", 1.466, 8.279, 0.719], ["Ni", -1.44, 8.285, 0.728], ["Ni", 4.275, 8.314, 0.739], ["Al", 0.013, 6.288, 1.198], ["Al", 5.712, 6.304, 1.228], ["Al", 2.864, 6.299, 1.242], ["Ni", 1.48, 4.318, 1.578], ["Ni", 7.11, 4.327, 1.605], ["Ni", 4.286, 4.341, 1.666], ["Al", -0.01, 2.307, 1.791], ["Al", 5.709, 2.309, 1.847], ["Al", 2.882, 2.309, 1.854], ["Ni", 7.174, 0.331, 2.092], ["Ni", 4.287, 0.325, 2.116], ["Ni", 1.421, 0.34, 2.14], ["Al", 5.732, 12.629, 2.227], ["Al", 2.87, 12.643, 2.233], ["Al", -0.016, 12.644, 2.257], ["Ni", 4.292, 10.606, 2.361], ["Ni", -1.416, 10.602, 2.369], ["Ni", 1.428, 10.627, 2.386], ["Al", 0.021, 8.61, 2.586], ["Al", 5.721, 8.581, 2.691], ["Al", 2.873, 8.592, 2.704], ["Ni", 7.221, 6.612, 3.166], ["Ni", 4.279, 6.645, 3.184], ["Ni", 1.388, 6.612, 3.196], ["Al", 0.005, 4.615, 3.494], ["Al", 5.724, 4.68, 3.696], ["Al", 2.851, 4.683, 3.747], ["Ni", 1.371, 2.619, 3.756], ["Ni", 7.19, 2.58, 3.814], ["Ni", 4.307, 2.618, 3.901], ["Al", 5.741, 0.609, 4.154], ["Al", 0.016, 0.605, 4.237], ["Al", 2.821, 0.663, 4.248], ["Ni", 1.427, 12.937, 4.263], ["Ni", 4.333, 12.903, 4.275], ["Ni", -1.49, 12.904, 4.325], ["Al", 5.691, 10.85, 4.363], ["Al", 2.892, 10.882, 4.374], ["Al", 0.011, 10.917, 4.434], ["Ni", -1.356, 8.924, 4.436], ["Ni", 1.384, 8.93, 4.463], ["Ni", 4.312, 8.843, 4.594], ["Ni", 5.791, 6.722, 5.152], ["Al", -0.007, 7.071, 5.187], ["Ni", 2.797, 6.822, 5.206], ["Al", 0.079, 2.833, 5.947], ["Al", 5.701, 2.761, 5.971], ["Al", 2.881, 13.088, 6.234], ["Ni", 4.324, 0.699, 6.237], ["Ni", 7.165, 0.729, 6.266], ["Al", -0.009, 13.018, 6.268], ["Ni", -1.57, 11.008, 6.302], ["Al", 6.001, 8.743, 6.325], ["Al", 2.689, 8.948, 6.358], ["Ni", 1.554, 11.184, 6.358], ["Ni", 4.296, 10.868, 6.419], ["Ni", 0.047, 9.267, 6.424], ["Al", 5.645, 12.957, 6.462], ["Al", 4.277, 5.562, 6.501], ["O", 7.167, 3.682, 6.537], ["O", 1.532, 3.776, 6.571], ["O", 0.005, 5.947, 6.586], ["Ni", 1.299, 0.645, 6.597], ["Al", 2.891, 2.597, 6.716], ["O", 4.391, 3.741, 6.948], ["Al", 6.987, 5.378, 7.123], ["Al", 1.576, 5.436, 7.287], ["Ni", 3.001, 7.209, 7.884], ["Ni", 5.52, 6.972, 7.908], ["Al", 0.772, 8.029, 8.172], ["Al", -0.096, 10.867, 8.291], ["Al", 4.579, 9.33, 8.348], ["Ni", -1.52, 8.913, 8.357], ["Ni", 1.331, 12.901, 8.391], ["Ni", 2.246, 10.031, 8.403], ["Al", 5.622, 0.595, 8.459], ["Ni", 5.997, 11.401, 8.504], ["Al", 3.673, 12.039, 8.518], ["Al", -1.149, 13.464, 8.635], ["Ni", 5.104, 14.162, 8.639], ["Ni", 3.169, 1.193, 8.724], ["Al", 0.818, 1.809, 8.88], ["Al", 4.64, 3.23, 8.952], ["Ni", 7.04, 2.476, 9.176], ["Ni", 2.254, 3.803, 9.437], ["Al", -0.114, 4.428, 9.536], ["Ni", 6.168, 5.071, 9.545], ["Al", 3.821, 5.811, 9.59], ["Ni", 1.376, 6.307, 9.733], ["Al", -1.101, 7.083, 9.82], ["Al", 2.727, 8.41, 10.1], ["Ni", 5.183, 7.831, 10.106], ["Ni", 0.319, 9.24, 10.216], ["Al", 6.509, 9.899, 10.373], ["Ni", 4.101, 10.512, 10.393], ["Al", 1.729, 11.253, 10.396], ["Ni", -0.66, 11.9, 10.465], ["Ni", 3.16, 13.271, 10.538], ["Al", 5.538, 12.556, 10.567], ["Al", 0.811, 13.888, 10.629], ["Ni", 1.298, 0.213, 10.791], ["Ni", 5.122, 1.545, 10.839], ["Al", 7.502, 0.858, 10.884], ["Al", 2.77, 2.153, 11.058], ["Ni", 0.392, 2.787, 11.231], ["Al", 6.582, 3.497, 11.336], ["Ni", 4.211, 4.151, 11.349], ["Al", 1.821, 4.822, 11.582], ["Ni", -0.563, 5.534, 11.661], ["Al", 5.634, 6.155, 11.765], ["Ni", 3.244, 6.818, 11.838], ["Al", 0.839, 7.526, 11.913], ["Ni", -1.54, 8.2, 12.059], ["Al", 4.616, 8.883, 12.18], ["Ni", 2.209, 9.592, 12.203], ["Al", -0.172, 10.265, 12.337], ["Ni", 5.997, 10.944, 12.46], ["Al", 3.625, 11.615, 12.488], ["Ni", 1.246, 12.284, 12.548], ["Al", -1.121, 12.919, 12.655], ["Ni", 5.085, 13.579, 12.761], ["Al", 2.72, 14.257, 12.793], ["Ni", 3.216, 0.561, 12.903], ["Al", 0.837, 1.216, 13.042], ["Ni", 7.065, 1.893, 13.135], ["Al", 4.667, 2.55, 13.188], ["Ni", 2.289, 3.19, 13.31], ["Al", -0.106, 3.89, 13.438], ["Ni", 6.09, 4.543, 13.545], ["Al", 3.703, 5.215, 13.633], ["Ni", 1.3, 5.916, 13.728], ["Al", -1.089, 6.579, 13.843], ["Ni", 5.103, 7.243, 13.951], ["Al", 2.715, 7.932, 14.014], ["Ni", 0.327, 8.606, 14.101], ["Al", 6.525, 9.269, 14.214], ["Ni", 4.129, 9.955, 14.316], ["Al", 1.75, 10.622, 14.388], ["Ni", -0.642, 11.286, 14.493], ["Al", 5.566, 11.957, 14.598], ["Ni", 3.186, 12.62, 14.679], ["Al", 0.818, 13.275, 14.754], ["Ni", -1.57, 13.933, 14.873], ["Al", 7.506, 0.288, 14.962], ["Ni", 5.13, 0.943, 15.046], ["Al", 2.752, 1.608, 15.131], ["Ni", 0.368, 2.279, 15.243], ["Al", 6.56, 2.946, 15.341], ["Ni", 4.173, 3.609, 15.434], ["Al", 1.785, 4.301, 15.519], ["Ni", -0.613, 4.967, 15.631]], "upper_crystal": {"fills_the_heights_above_A": 15.678, "vectors_A": [[-8.5913, 0.0, 0.0], [2.8638, -14.3188, 0.0], [3.8184, 1.3364, 0.1909]], "atoms_A": [["Ni", -0.613, 4.967, 15.631], ["Al", -2.999, 5.635, 15.726]]}}, "notes_on_the_results": {"doubts": ["The segregation energy counts from the guest as an added atom in the bulk. ", "Fewer than two of the independent searches ended on a form that r²SCAN puts within 0.03 J/m² of this one, so a lower one may well exist.", "Atoms in the middle between the two boundaries lie up to 0.2 Å from the crystal's sites, so the junction is strained where it meets the perfect crystals, and a longer cell may give other values.", "In r²SCAN, PBEsol and LAK: a crystal's potential in the slab strays from its bulk's by over 0.15 eV somewhere, so the slab may be too short."]}, "run_times": ["search for the boundary's low forms, on the learned potentials PET-MAD-XS and PET-MAD, 5 runs: 8,035 to 8,083 s each on 32 vCPUs (AMD EPYC).", "anneals by molecular dynamics, and relaxations with a learned potential, and not DFT, 2 runs (322 to 326 atoms): 641 to 762 s each on one shared H100.", "r²SCAN relaxation of a form of the boundary, in our DFT code, 20 runs (322 to 326 atoms): 16 to 22 s each on one H100.", "r²SCAN single points of the grains' perfect crystals, in our DFT code, 2 runs (2 atoms): 10 to 21 s each on one H200.", "r²SCAN relaxation of the clean boundary, in our DFT code (310 atoms): 15 s on one H200.", "relaxations of the guest in the perfect crystal's holes, on the learned potential PET-MAD (145 atoms): 73 s on 32 vCPUs (AMD EPYC).", "r²SCAN relaxation of the guest in the perfect crystal, in our DFT code (145 atoms): 14 s on one H200.", "r²SCAN single point of the perfect supercell, in our DFT code, 2 runs (144 atoms): 7 to 56 s each on one H200.", "r²SCAN single point of the guest in the perfect crystal, in our DFT code (145 atoms): 77 s on one H200.", "PBEsol relaxation of the bulk, in our DFT code (2 atoms): 6 s on 16 vCPUs (AMD EPYC).", "PBEsol single point of the guest in the perfect crystal, in our DFT code (145 atoms): 37 s on one H200.", "PBEsol single point of the perfect supercell, in our DFT code (144 atoms): 54 s on one H200.", "RPBE relaxation of the bulk, in our DFT code (2 atoms): 6 s on 16 vCPUs (AMD EPYC).", "RPBE single point of the guest in the perfect crystal, in our DFT code (145 atoms): 45 s on one H200.", "RPBE single point of the perfect supercell, in our DFT code (144 atoms): 29 s on one H200.", "r²SCAN single point of the bicrystal with its guests, in our DFT code (322 atoms): 92 s on one H100.", "PBEsol single point of the bicrystal with its guests, in our DFT code (322 atoms): 42 s on one H100.", "PBEsol single points of the grains' perfect crystals, in our DFT code (2 atoms): 18 s on one H200.", "RPBE single point of the bicrystal with its guests, in our DFT code (322 atoms): 44 s on one H100.", "RPBE single points of the grains' perfect crystals, in our DFT code (2 atoms): 11 s on one H200.", "r²SCAN single point of the bicrystal, in our DFT code (310 atoms): 71 s on one H200.", "PBEsol single point of the bicrystal, in our DFT code (310 atoms): 29 s on one H200.", "RPBE single point of the bicrystal, in our DFT code (310 atoms): 30 s on one H200.", "r²SCAN transmission in our DFT code (476 atoms): 725 s on one H100.", "PBEsol transmission in our DFT code (476 atoms): 325 s on one H100.", "LAK transmission in our DFT code (476 atoms): 800 s on one H100.", "r²SCAN transmission in our DFT code (470 atoms): 350 s on one H200.", "PBEsol transmission in our DFT code (470 atoms): 267 s on one H200.", "LAK transmission in our DFT code (470 atoms): 378 s on one H200.", "r²SCAN relaxation of the boundary with its guests taken out again, in our DFT code (314 atoms): 22 s on one H100."]}